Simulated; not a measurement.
{"formula": "C12H17N3O3", "space_group": "P-1", "property": "spin–orbit splittings at the band edges", "method": {"name": "r²SCAN with spin–orbit coupling", "program": "dft", "known_error": "In our tests on 11 semiconductors with no atom heavier than tellurium, r²SCAN's split-off energies were typically 5% under the measured ones (in Carrier and Wei, arXiv:cond-mat/0403409), while its gaps are usually too narrow, and its spin splittings have had only one test against measurement (Sakano et al., arXiv:1205.3005)."}, "notes": ["The bands, and so the gap, were made self-consistent with spin–orbit coupling, with no atom moved.", "The crystal has an inversion, which with time reversal keeps every level twofold, so no band's spins are split.", "Coordinates of k are in the reciprocal axes of the conventional cell.", "The remaining notes are on the crystal's structure and ground state.", "In a crystal of molecules, the gap in r²SCAN+rVV10 was typically 35 to 45% narrower than by G₀W₀ in our tests."], "structure": {"cell": {"a": 4.829, "b": 10.752, "c": 11.828, "alpha": 75.87, "beta": 82.61, "gamma": 88.3}, "sites": [["C", "2i", 0.0297, 0.0377, 0.2222], ["C", "2i", 0.111, 0.9897, 0.3453], ["C", "2i", 0.3242, 0.882, 0.3503], ["C", "2i", 0.3038, 0.8054, 0.8727], ["C", "2i", 0.3059, 0.8648, 0.9669], ["C", "2i", 0.3181, 0.398, 0.2892], ["C", "2i", 0.344, 0.2812, 0.9546], ["C", "2i", 0.3493, 0.3462, 0.0432], ["C", "2i", 0.3746, 0.4909, 0.3596], ["C", "2i", 0.3889, 0.8195, 0.474], ["C", "2i", 0.475, 0.6949, 0.8725], ["C", "2i", 0.4787, 0.8223, 0.052], ["H", "2i", 0.0767, 0.0434, 0.5933], ["H", "2i", 0.0777, 0.0392, 0.8007], ["H", "2i", 0.1079, 0.7909, 0.735], ["H", "2i", 0.2173, 0.0623, 0.1581], ["H", "2i", 0.1708, 0.9458, 0.9715], ["H", "2i", 0.2471, 0.8089, 0.3117], ["H", "2i", 0.1966, 0.0696, 0.3726], ["H", "2i", 0.208, 0.7675, 0.5279], ["H", "2i", 0.2174, 0.4289, 0.0453], ["H", "2i", 0.2587, 0.4619, 0.4472], ["H", "2i", 0.2941, 0.584, 0.3158], ["H", "2i", 0.2688, 0.5982, 0.7743], ["H", "2i", 0.4036, 0.4996, 0.6348], ["H", "2i", 0.4492, 0.8909, 0.5183], ["H", "2i", 0.5167, 0.9201, 0.2948], ["H", "2i", 0.4795, 0.8679, 0.1238], ["H", "2i", 0.4388, 0.2483, 0.5283], ["O", "2i", -0.0013, 0.4131, 0.8764], ["O", "2i", 0.0839, 0.3517, 0.2964], ["O", "2i", 0.1597, 0.2659, 0.7887], ["N", "2i", 0.1528, 0.8519, 0.7837], ["N", "2i", 0.1579, 0.3223, 0.8684], ["N", "2i", 0.4605, 0.6278, 0.7845]], "relaxed_in": "r²SCAN+rVV10", "starting_structure": "a measured one from the Crystallography Open Database"}, "values": {"r²SCAN_gap_without_the_coupling_eV": 2.07, "r²SCAN_gap_with_the_coupling_eV": 2.07, "valence_top_at": "near k = (0.33, 0.33, 0.17)", "conduction_bottom_at": "near k = (0.5, 0.49, 0.1)", "valence_spin_splitting_meV": 0, "valence_spin_splitting_coefficient_α_eV_Å": 0, "conduction_spin_splitting_meV": 0, "conduction_spin_splitting_coefficient_α_eV_Å": 0}, "ground_state": {"method": "r²SCAN+rVV10", "program": "dft", "energy_above_hull_meV_per_atom": 226, "magnetic_order": "none"}, "notes_on_the_results": {"notes": ["Without the coupling, neither edge is a threefold level that lies clear of the other bands, so no split-off energy is given.", "The remaining notes are on the crystal's structure and ground state.", "Its volume ends 7% smaller than in the measured structure from which it began. The calculation leaves out thermal and zero-point expansion."]}, "run_times": {"this_property": ["r²SCAN single point, 2 runs (70 atoms): 4 s (20 k-points) and 12 s (72 k-points) on 16 vCPUs (AMD EPYC).", "r²SCAN single point with band energies, 2 runs (70 atoms, 20 k-points): 12 s (bands at 76 k-points) and 15 s (bands at 38 k-points) on 16 vCPUs.", "r²SCAN+SOC single point with band energies (70 atoms, 20 k-points, with a search for the band edges over many further k-points): 34 s on 16 vCPUs (Intel Xeon).", "Together these used 21 vCPU-minutes."]}}